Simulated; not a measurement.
{"formula": "MgAuO2", "space_group": "P-1", "property": "effective masses", "method": {"name": "r²SCAN without spin–orbit coupling or phonons, as the bare bands' conductivity masses, averaged over each edge's carriers at 300 K", "program": "The DFT code and BoltzTraP2 26.3.1", "known_error": "We have no test on the edges of a gap that may lie between d levels, whose masses depend strongly on the functional."}, "notes": ["A carrier's mass is the harmonic mean over directions.", "The distance to the next band is the least at one k-point, among the states within 0.1 eV of the edge.", "Spin–orbit coupling on its heavy atoms can change the masses markedly.", "Coordinates of k are in the reciprocal axes of the conventional cell.", "The remaining notes are on the crystal's structure and ground state.", "In our tests on compounds of Rh, Ir, Pd, Pt or Au with oxygen or a halogen, the gap in r²SCAN was typically 30 to 50% narrower than HSE06's, which may itself be too wide."], "caution": "Some of these results are doubtful; see the notes after them.", "values": {"electron_mass_mₑ": 0.59, "electron_masses_by_direction_mₑ": {"at 4° from the normal to the ab plane": 0.32, "at 4° from [1−10]": 0.56, "at 17° from [110]": 9.4}, "electron_density_of_states_mass_mₑ": 1.6, "effective_density_of_conduction_states_at_300_K_per_cm3": 5e+19, "conduction_bottom_at": "near k = (0.16, −0.34, 0.35)", "distance_to_the_next_conduction_band_eV": 2.27, "hole_mass_mₑ": 0.64, "hole_masses_by_direction_mₑ": {"at 10° from [110]": 0.29, "at 26° from [101]": 1.1, "at 11° from [011]": 3.0}, "hole_density_of_states_mass_mₑ": 0.96, "effective_density_of_valence_states_at_300_K_per_cm3": 2.4e+19, "valence_top_at": "zone-boundary point k = (0, 0, 0.5)", "distance_to_the_next_valence_band_eV": 0.77}, "structure": {"cell": {"a": 3.846, "b": 5.189, "c": 5.829, "alpha": 110.08, "beta": 108.49, "gamma": 97.76}, "sites": [["Mg", "2i", 0.1993, 0.7689, 0.4955], ["Au", "1a", 0, 0, 0], ["Au", "1e", 0.5, 0.5, 0], ["O", "2i", 0.1258, 0.6521, 0.7833], ["O", "2i", 0.3677, 0.2024, 0.6329]], "relaxed_in": "r²SCAN", "starting_structure": "a calculated one from the Alexandria database"}, "ground_state": {"method": "r²SCAN", "program": "dft", "energy_above_hull_meV_per_atom": 84, "magnetic_order": "none"}, "notes_on_the_results": {"notes": ["The gap of these bands, 1.14 eV, is well under HSE06's with spin–orbit coupling, 1.98, so a light band's mass is probably too light.", "The remaining notes are on the crystal's structure and ground state.", "Another structure of this formula, one from the Materials Project in space group Cmmm, lies 18 meV per atom below the crystal."]}, "run_times": {"this_property": ["r²SCAN single point with band energies, 5 runs (8 atoms, 96 k-points): from 5 s (bands at 270 k-points) to 9 s (bands at 288 k-points) on 16 vCPUs (AMD EPYC), summing to 33 s.", "r²SCAN single point with band energies (8 atoms, 96 k-points, bands at 1 k-point): 8 s on 4 vCPUs (AMD EPYC).", "BoltzTraP2, band interpolation and Boltzmann transport (8 atoms, 2 bands, 781 irreducible k-points): 21 s on 4 vCPUs (AMD EPYC).", "Together these used 11 vCPU-minutes."]}}